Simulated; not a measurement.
{"formula": "WPt9Al2", "space_group": "P4/mmm", "property": "orbital make-up of the electronic states", "method": {"name": "r²SCAN, with Löwdin's projections of the states", "program": "our DFT code", "known_error": "In our tests on 61 crystals, our DFT code and VASP agreed within 0.05 eV on a centre and 1 point on a share nine times in ten, but another choice of orbitals often changes a share by 10 to 60% of itself, and typically moves a centre by 0.1 eV, or by 0.3 for an early metal's d and 0.7 for a metal's p."}, "notes": ["Our DFT code projects the states on free atoms' orbitals, made orthogonal by Löwdin's method, and our own script averages over energy, so counts and shares are approximate.", "A shell's centre is the mean energy of the middle 80% of its filled states, over all its element's atoms, and its marks are the means around their 10% and 90% points. Its count includes its share of the bonds, so a formally empty shell has one too.", "Energies are from the Fermi level, and states are counted down to −12 eV, or −17 for W 5d and Al 3p. A shell may have gaps between its marks, so its centre is a mean and needn't be a level. Weight in a distant band can pull a mark far out, and the centre too.", "Densities of states are of both spins, and are converged to about 5%, except beside narrow peaks and in dips. Those at the Fermi level are averaged over about 0.1 eV, so beside a steep edge they take in its tail.", "The rest of the states lies in shells that aren't named, such as most elements' outer s, or in no orbital, as between the atoms. Most metals' empty p shells aren't projected on, so their neighbours' counts and shares take in part of that weight.", "These states are calculated without spin–orbit coupling, which would split Pt 5d and W 5d."], "values": {"filled_shells": {"W 5d": {"electrons_per_atom": 4.8, "centre_eV": -4.23, "lower_mark_eV": -7.2, "upper_mark_eV": -0.9}, "Pt 5d": {"electrons_per_atom": 8.9, "centre_eV": -3.97, "lower_mark_eV": -6.7, "upper_mark_eV": -1.4}, "Al 3p": {"electrons_per_atom": 2.1, "centre_eV": -5.17, "lower_mark_eV": -8.3, "upper_mark_eV": -1.9}}, "states_at_the_fermi_level_per_eV_per_atom": 0.49, "mean_states_per_eV_per_atom_in_ranges_from_the_fermi_level": {"−1.5 to 0 eV": 0.6, "−0.3 to 0 eV": 0.49, "0 to 0.3 eV": 0.46, "0 to 1.5 eV": 0.6}, "shares_at_the_fermi_level_percent": {"Pt 5d": 67, "W 5d": 27, "Al 3p": 3, "the rest": 3}, "states_at_the_fermi_level_per_eV_per_atom_of_its_element": {"W 5d": 1.56, "Pt 5d": 0.43, "Al 3p": 0.085}}, "structure": {"cell": {"a": 3.912, "c": 11.738}, "sites": [["W", "1a", 0, 0, 0], ["Pt", "1c", 0.5, 0.5, 0], ["Pt", "2e", 0, 0.5, 0.5], ["Pt", "2h", 0.5, 0.5, 0.3323], ["Pt", "4i", 0, 0.5, 0.1641], ["Al", "2g", 0, 0, 0.343]], "relaxed_in": "r²SCAN", "starting_structure": "a calculated one, made by putting other elements into a structure from the Materials Project or the Crystallography Open Database and relaxing it with the learned potential PET-OMat"}, "ground_state": {"method": "r²SCAN", "program": "our DFT code", "energy_above_hull_meV_per_atom": 28, "magnetic_order": "none"}, "notes_on_the_results": {"notes": ["Within 1.5 eV of the Fermi level the density of states, per eV and atom and averaged over about 0.1 eV, is highest (1.02) at the lower end of that range. Within 1.5 eV of the Fermi level it is lowest (0.37) at +0.40 eV."]}, "run_times": {"this_property": ["Our DFT code, r²SCAN single point with density of states (12 atoms, 243 k-points, 1,734-point k-mesh for the density of states): 19 s on 16 vCPUs (AMD EPYC)."]}}